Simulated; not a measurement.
{"formula": "V2Se", "space_group": "C2/m", "property": "surface energy and work function", "of": {"face": "(0 0 1)", "termination": "VSe, with Se at 0.49 Å beneath it as cut"}, "method": {"name": "r²SCAN on a slab", "program": "dft", "known_error": "In our r²SCAN tests on four faces of Fe and Ni, work functions were 0.25 to 1.0 eV too low, and Fe's mean surface energy matched measurement; other magnets' are untested."}, "notes": ["The slab was started in the crystal's magnetic order, and no other was tried at the face.", "The surface stress is rough: in our test on one face of a metal, it went from 0.8 to 1.9 N/m with the mesh and the thickness.", "The moments are sizes, for each element's outermost atoms, however deep those lie. Each is within a sphere whose radius is about 0.4 of its atom's shortest bond, so a change in that bond at the face changes the value by that alone.", "The cut breaks 9.1 V–Se (2.54 Å) and 9.1 V–V (3.15 Å) bonds per nm², for the two new faces together.", "The slab is bare and stoichiometric. A learned potential (PET-OMat) chose its cut and starting positions, from which r²SCAN relaxed it. A reconstruction may have been missed, and no other thickness was tried.", "The remaining notes are on the crystal's structure and ground state.", "r²SCAN can give a metal moments that are too large, or that the real one lacks, and can choose the wrong order.", "r²SCAN's large moments on V made several metals' volumes over 5% too large in our tests."], "structure": {"cell": {"a": 13.33, "b": 3.294, "c": 8.713, "beta": 86.57}, "sites": [["V", "4i", 0.0834, 0, 0.0871], ["V", "4i", 0.2104, 0, 0.3618], ["V", "4i", 0.2618, 0, 0.883], ["V", "4i", 0.4099, 0, 0.1451], ["Se", "4i", 0.1489, 0, 0.6435], ["Se", "4i", 0.4278, 0, 0.6973]], "relaxed_in": "r²SCAN", "starting_structure": "a calculated one from the Alexandria database", "slab": {"atoms": 48, "thickness_A": 17.4, "surface_cell": {"a": 3.29, "b": 13.33, "gamma": 90.0}}}, "values": {"surface_energy_J_per_m2": 0.51, "work_function_eV": 3.77, "tensile_surface_stress_averaged_over_directions_N_per_m": -0.3, "outer_atoms_move_out_from_slab_middle_A": {"Se": 0.07, "V": -0.24}, "moment_within_spheres_of_topmost_atoms_μB": {"V": 1.64}, "their_moment_within_spheres_in_the_crystal_μB": {"V": 1.61}}, "ground_state": {"method": "r²SCAN", "program": "dft", "energy_above_hull_meV_per_atom": 115, "magnetic_order": "antiferromagnetic"}, "run_times": {"this_property": ["The learned potential PET-OMat, first guess at the structure, which DFT may not use (24 atoms): 10 s on 4 vCPUs (AMD EPYC).", "The learned potential PET-OMat, screening and relaxations of candidate slabs, 3 runs (at most 96 atoms): from 47 s (1 face) to 4.1 min (13 faces) on 16 vCPUs (AMD EPYC), summing to 7.2 min.", "r²SCAN relaxation in a fixed cell, 3 runs (spin-polarised, cell with vacuum): from 84 s (24 atoms, 55 k-points, 6 steps) to 2.4 min (48 atoms, 22 k-points, 8 steps) on 16 vCPUs (AMD EPYC), summing to 5.4 min.", "r²SCAN single point, 6 runs (spin-polarised): from 72 s (24 atoms, 680 k-points) to 2.0 min (48 atoms, 85 k-points, cell with vacuum) on 16 vCPUs, summing to 8.8 min.", "Together these used 5.7 vCPU-hours.", "These runs were for 3 cuts of its faces together."]}}